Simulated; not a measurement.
{"formula": "HgF2", "space_group": "Fm-3m", "property": "surface energy and band edges", "of": {"face": "(3 3 1)", "termination": "F, with Hg at 0.32 Å beneath it as cut"}, "method": {"name": "r²SCAN on a slab, with HSE06 for the band edges that are marked so", "program": "dft", "known_error": "In our tests on ten faces, ionisation energies were on average 0.4 eV off in HSE06 and 0.8 in r²SCAN, and up to 1.1 and 1.7 too low (MgO), and seven faces' affinities 0.3 and 0.4 eV off on average, and up to 0.9 and 1.2; the surface energy is untested."}, "notes": ["The cut breaks 17.9 Hg–F (2.40 Å) bonds per nm², for the two new faces together.", "The slab is bare and stoichiometric. A learned potential (PET-OMat) chose its cut and starting positions, from which r²SCAN relaxed it, with its middle held. A reconstruction may have been missed.", "The remaining notes are on the crystal's structure and ground state.", "The gap of a halide in r²SCAN is typically 25 to 35% too narrow, by our tests.", "With spin–orbit coupling a gap in r²SCAN is usually too narrow, so it needn't be nearer the real one than the gap without."], "values": {"surface_energy_J_per_m2": 0.47, "ionisation_energy_eV": 7.9, "electron_affinity_eV": 6.4, "ionisation_energy_hse06_eV": 8.84, "electron_affinity_hse06_eV": 5.94, "gap_at_face_eV": 1.5, "tensile_surface_stress_averaged_over_directions_N_per_m": 1.5, "outer_atoms_move_out_from_slab_middle_A": {"F": -0.02}}, "structure": {"cell": {"a": 5.547}, "sites": [["Hg", "4a", 0, 0, 0], ["F", "8c", 0.25, 0.25, 0.25]], "relaxed_in": "r²SCAN", "starting_structure": "a measured one from the Crystallography Open Database", "slab": {"atoms": 42, "thickness_A": 17.8, "surface_cell": {"a": 3.92, "b": 8.77, "gamma": 77.1}}}, "ground_state": {"method": "r²SCAN", "program": "dft", "energy_above_hull_meV_per_atom": 0, "magnetic_order": "none"}, "notes_on_the_results": {"notes": ["The values leave out spin–orbit coupling, which takes the crystal's gap from 1.50 to 1.07 eV, and can move both band edges."]}, "run_times": {"this_property": ["The learned potential PET-OMat, first guess at the structure, which DFT may not use (3 atoms): 10 s on 4 vCPUs (AMD EPYC).", "The learned potential PET-OMat, screening and relaxations of candidate slabs, 3 runs (at most 128 atoms): from 66 s (1 face) to 2.0 min (7 faces) on 16 vCPUs (AMD EPYC), summing to 4.4 min.", "r²SCAN relaxation in a fixed cell, 3 runs (cell with vacuum): from 44 s (30 atoms, 10 k-points, 6 steps) to 71 s (30 atoms, 15 k-points, 5 steps) on 4 vCPUs, summing to 2.9 min.", "r²SCAN relaxation in a fixed cell, 5 runs (cell with vacuum): from 10 s (24 atoms, 15 k-points, 4 steps) to 53 s (66 atoms, 10 k-points, 5 steps) on 16 vCPUs (AMD EPYC), summing to 1.9 min.", "r²SCAN single point, 13 runs: from 5 s (6 atoms, 144 k-points) to 55 s (48 atoms, 12 k-points, cell with vacuum) on 4 vCPUs, summing to 4.8 min.", "r²SCAN single point, 3 runs (cell with vacuum): from 12 s (42 atoms, 18 k-points) to 36 s (66 atoms, 12 k-points) on 16 vCPUs (AMD EPYC), summing to 72 s.", "r²SCAN single point with band energies, 4 runs (cell with vacuum): from 30 s (33 atoms, 24 k-points, bands at 33 k-points) to 80 s (66 atoms, 12 k-points, bands at 21 k-points) on 16 vCPUs (AMD EPYC), summing to 3.1 min.", "r²SCAN single point with band energies, 2 runs (3 atoms, bands at 1 k-point): 3 s (7×7×7 k-mesh) and 4 s (6×6×6 k-mesh) on 4 vCPUs (AMD EPYC).", "HSE06 single point with band energies (3 atoms, 7×7×7 k-mesh, bands at 3 k-points): 7 s on 16 vCPUs (AMD EPYC).", "HSE06 single point, 4 runs (cell with vacuum): from 16 s (24 atoms, 12 k-points) to 2.2 min (48 atoms, 8 k-points) on 16 vCPUs (AMD EPYC), summing to 4.2 min.", "Together these used 4.5 vCPU-hours.", "These runs were for 4 cuts of its faces together."]}}